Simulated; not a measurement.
{"material": "amorphous SiO₂/largely crystalline HfO₂ with an oxide layer of 50% Ag and 50% Dy", "family": "dipole layers between amorphous silica and largely crystalline hafnia", "design": {"dopant": "Ag", "codopant": "Dy", "share": 50}, "added_cations_1e14_per_cm2": {"Ag": 3.63, "Dy": 3.63}, "method": "Learned potentials made this structure. NEP89 quenched the two films, and PET-MAD relaxed them, and then, with every mass set to 25 u, melted the middle of the stack at 5000 K, held it at 3200 K for 4.5 ps, cooled it to 1400 K in 9 ps and then to 100 K, and relaxed it. r²SCAN in our DFT code at 500 eV (PAW, Γ point, dipole correction) then relaxed it for up to 12 steps, towards 0.12 eV/Å. Atoms tagged 0 stayed where the potentials put them, and those tagged 2 moved as one body. The undoped stacks' and crystalline oxides' values were calculated beforehand in our DFT code, with the same PAW files. A threshold shift is the vacuum step of a blank, which is the same stack with a layer of HfO₂, less this stack's. The learned potential is poor for open 4f shells, so it melted Y in place of Dy, and only the DFT relaxation tells the two apart. There Dy is trivalent, with its 4f electrons held in the core, so their levels are left out of the gap.", "check_against_measurements": "This method missed its check: for six elements, differences between mean shifts were 0.32 V off, where 0.25 was allowed and predicting no change gives 0.44. That supports a large change's direction, and not its size. The other quantities are unchecked. No measured shift was compared for Ag. Measured with Dy alone, in other stacks: about −0.25 V from a 1 nm cap, of which an unknown share reached the interface (Van Elshocht et al., Journal of Vacuum Science and Technology B 27, 209, 2009).", "limits": "There is no silicon channel, gate metal or fixed charge, and the layer was put at the interface by hand. The potentials have no explicit long-range electrostatics. PET-MAD's energies favour large dipoles more than r²SCAN's do, so it probably exaggerates differences between layers. The slab's free faces can set its gap. The melt's height is fixed by an assumed volume for each oxide, which the added thickness mostly repeats.", "note": "This is one small glass. Its step scatters from glass to glass by 0.6 to 1.2 V, depending on the layer, so only the mean of many is a prediction. A state's shares are as our DFT code divides it among the atoms, and another division would give other shares.", "caution": "Some of these results are doubtful; see the notes after them.", "zero_of_the_shifts": "The blank only adds HfO₂ to HfO₂, which should shift nothing, yet its vacuum step lies 0.26 ± 0.05 V from that of the stack with no layer, for an unknown cause. So the zero of these shifts is unsure by about that much, and those from the blank were mostly more negative than the measured ones.", "threshold_shift_of_all_cells_V": {"mean": -0.834, "standard_error": 0.084, "cells": 120, "mean_from_the_stack_with_no_layer": -0.566}, "r2SCAN": {"vacuum_step_hafnia_less_silica_eV": -1.265, "slab_gap_eV": 2.504, "highest_filled_state_shares": {"O": 0.42, "Si": 0.0, "Hf": 0.03, "Ag": 0.52, "Dy": 0.02}, "lowest_empty_state_shares": {"O": 0.4, "Si": 0.03, "Hf": 0.03, "Ag": 0.51, "Dy": 0.02}, "threshold_shift_V": -0.641, "largest_force_left_eV_per_angstrom": 0.118, "dopants": {"Ag": {"effective_coordination_number": 2.54, "oxygen_bond_angstrom": 2.227, "share_of_its_oxygens_on_Si": 0.33, "share_of_its_oxygens_on_Hf": 0.56}, "Dy": {"effective_coordination_number": 5.48, "oxygen_bond_angstrom": 2.274, "share_of_its_oxygens_on_Si": 0.41, "share_of_its_oxygens_on_Hf": 0.53}}, "Si_O_Si_bridges": 43, "oxygens_on_one_Si": 9, "O_O_bonds": 0}, "structure_from_the_learned_potentials": {"cell_angstrom": [10.5, 10.5, 29.0], "elements": "O O O O O Si O Si O O O O Si O Si O Si O Si O O O O Si O Si Si Si O Si O O O Si O Si Si O Si Si O O Si O O Si O Si O O O O O O O Si Si O O O O Si O O O O O O Si O O Si O Hf O O O O Hf Hf O O Hf O O Hf O O Hf O Hf O O O O O Hf O Hf O O O O O O O Hf O O O Hf Hf Hf O O Hf O Hf Hf O O O Hf Hf Hf O O O O O O Hf Hf Hf O O Hf O O O O O O Hf O O O Ag Ag Dy Dy O Dy O Ag Dy Ag O O O", "tags": "0001011101010110011000000001011011100000001011011100110001011111101111011222212112112211212122221211222212212112211212122211112221121112111112121111111111111111", "positions_angstrom": [[1.98, 3.914, 8.004], [7.871, 2.614, 8.122], [5.545, 5.747, 6.626], [5.197, 8.136, 10.456], [4.013, 0.08, 6.046], [2.572, 2.268, 11.576], [3.251, 5.263, 10.325], [1.866, 5.167, 11.168], [9.98, 6.447, 5.244], [7.567, 6.206, 11.96], [4.756, 4.007, 8.394], [2.743, 1.648, 13.057], [0.583, 4.335, 8.734], [7.131, 9.717, 9.875], [4.183, 9.01, 11.368], [0.914, 9.46, 8.983], [7.845, 2.907, 6.507], [1.772, 3.693, 11.864], [2.065, 10.493, 9.592], [8.814, 4.104, 5.986], [8.344, 1.584, 5.671], [6.611, 7.559, 8.303], [1.002, 4.284, 5.59], [5.262, 9.753, 6.662], [1.362, 9.98, 6.47], [8.335, 0.04, 6.194], [10.143, 5.045, 6.085], [8.178, 10.448, 10.863], [5.351, 8.254, 6.038], [4.738, 6.293, 14.788], [8.999, 9.495, 11.796], [2.798, 0.661, 8.297], [9.405, 2.351, 12.993], [6.012, 0.421, 13.014], [3.876, 2.736, 10.671], [9.176, 7.733, 5.883], [5.084, 4.227, 6.824], [10.095, 8.07, 7.179], [2.203, 3.553, 6.416], [0.196, 9.522, 7.535], [6.27, 3.27, 6.256], [4.989, 9.603, 8.249], [6.459, 5.117, 12.28], [9.394, 0.018, 7.449], [9.042, 0.94, 9.957], [4.42, 4.153, 10.015], [2.123, 1.965, 6.111], [2.477, 7.27, 13.289], [7.273, 1.104, 11.915], [5.656, 4.68, 10.916], [6.756, 10.362, 6.533], [8.835, 9.25, 5.265], [1.735, 8.402, 14.165], [4.955, 10.311, 11.938], [10.26, 2.956, 8.906], [2.582, 0.539, 6.698], [6.294, 7.138, 6.756], [2.962, 9.486, 10.456], [7.734, 7.048, 6.075], [3.187, 6.184, 14.264], [8.291, 3.242, 10.676], [8.072, 2.683, 12.184], [3.682, 8.023, 12.507], [1.614, 6.378, 12.215], [1.709, 1.219, 10.623], [10.331, 5.324, 7.687], [7.065, 3.704, 12.882], [0.678, 5.191, 10.08], [8.842, 2.435, 9.389], [5.589, 5.707, 13.535], [3.7, 4.014, 6.008], [6.008, 8.753, 9.213], [4.845, 0.165, 16.411], [1.772, 7.24, 22.228], [5.269, 0.557, 23.756], [0.021, 0.87, 21.93], [5.268, 3.364, 23.694], [9.955, 5.024, 17.176], [8.772, 1.99, 22.223], [5.274, 0.818, 18.262], [5.231, 9.99, 19.814], [1.769, 0.557, 23.751], [3.435, 3.385, 19.58], [7.026, 2.024, 18.13], [5.273, 8.617, 23.702], [5.273, 7.241, 22.232], [8.694, 9.885, 19.767], [1.726, 2.147, 20.038], [3.522, 9.905, 23.327], [1.772, 7.823, 20.062], [0.023, 9.907, 23.325], [5.014, 7.851, 15.215], [3.521, 0.871, 21.936], [8.772, 5.804, 23.753], [5.267, 5.803, 23.756], [7.026, 8.649, 21.751], [1.699, 1.063, 17.873], [0.021, 6.123, 21.934], [8.786, 0.725, 18.213], [4.137, 7.808, 17.869], [1.77, 5.803, 23.749], [3.521, 6.124, 21.933], [1.768, 3.364, 23.688], [7.021, 6.125, 21.94], [3.579, 2.191, 17.912], [3.515, 3.393, 21.738], [0.019, 4.653, 23.318], [2.976, 10.112, 18.47], [0.021, 8.644, 21.748], [4.328, 5.012, 19.135], [0.019, 3.405, 19.544], [3.518, 4.654, 23.32], [5.27, 1.989, 22.227], [8.8, 2.152, 20.049], [1.889, 6.948, 16.593], [7.023, 9.907, 23.332], [5.268, 2.401, 20.02], [1.77, 1.989, 22.22], [6.966, 8.746, 19.607], [1.775, 8.615, 23.697], [8.77, 3.365, 23.692], [0.016, 3.395, 21.735], [1.394, 5.1, 16.905], [5.338, 6.179, 17.952], [10.401, 8.642, 19.579], [10.026, 7.593, 17.999], [7.02, 3.398, 21.741], [7.022, 0.874, 21.942], [8.773, 8.616, 23.705], [8.969, 4.67, 19.736], [0.285, 10.258, 18.449], [7.02, 4.654, 23.325], [7.168, 3.395, 19.59], [3.635, 8.614, 19.633], [8.663, 7.359, 20.109], [8.776, 0.558, 23.753], [8.696, 6.133, 18.329], [1.681, 4.435, 18.818], [2.083, 3.602, 15.754], [5.355, 7.399, 20.1], [8.725, 0.091, 16.342], [3.53, 8.647, 21.746], [6.935, 4.904, 18.302], [8.773, 7.243, 22.233], [7.054, 7.451, 17.901], [2.078, 0.494, 16.005], [10.404, 2.208, 17.938], [0.615, 3.165, 14.22], [1.071, 0.064, 13.67], [6.905, 9.147, 15.965], [3.627, 1.9, 15.163], [6.79, 9.698, 13.717], [3.099, 8.814, 16.202], [5.441, 1.539, 13.953], [10.402, 7.751, 15.672], [8.066, 7.964, 13.016], [9.135, 1.188, 14.703], [4.915, 5.421, 16.147], [8.33, 7.789, 15.062], [6.926, 10.046, 18.018]]}, "structure_after_r2SCAN": {"cell_angstrom": [10.5, 10.5, 29.0], "elements": "O O O O O Si O Si O O O O Si O Si O Si O Si O O O O Si O Si Si Si O Si O O O Si O Si Si O Si Si O O Si O O Si O Si O O O O O O O Si Si O O O O Si O O O O O O Si O O Si O Hf O O O O Hf Hf O O Hf O O Hf O O Hf O Hf O O O O O Hf O Hf O O O O O O O Hf O O O Hf Hf Hf O O Hf O Hf Hf O O O Hf Hf Hf O O O O O O Hf Hf Hf O O Hf O O O O O O Hf O O O Ag Ag Dy Dy O Dy O Ag Dy Ag O O O", "tags": "0001011101010110011000000001011011100000001011011100110001011111101111011222212112112211212122221211222212212112211212122211112221121112111112121111111111111111", "positions_angstrom": [[1.98, 3.914, 8.004], [7.871, 2.614, 8.122], [5.545, 5.747, 6.626], [5.206, 8.05, 10.414], [4.013, 0.08, 6.046], [2.598, 2.157, 11.586], [3.286, 5.152, 10.382], [1.873, 5.038, 11.168], [9.98, 6.447, 5.244], [7.808, 5.872, 11.724], [4.756, 4.007, 8.394], [2.796, 1.501, 13.046], [0.583, 4.335, 8.734], [7.16, 9.639, 9.875], [4.175, 8.903, 11.32], [0.914, 9.46, 8.983], [7.845, 2.907, 6.507], [1.775, 3.568, 11.863], [2.083, 10.454, 9.584], [8.814, 4.104, 5.986], [8.344, 1.584, 5.671], [6.611, 7.559, 8.303], [1.002, 4.284, 5.59], [5.262, 9.753, 6.662], [1.362, 9.98, 6.47], [8.335, 0.04, 6.194], [10.143, 5.045, 6.085], [8.262, 10.345, 10.815], [5.351, 8.254, 6.038], [4.802, 5.91, 14.534], [9.143, 9.38, 11.682], [2.798, 0.661, 8.297], [9.411, 2.149, 13.024], [6.076, 0.151, 12.95], [3.88, 2.625, 10.65], [9.176, 7.733, 5.883], [5.084, 4.227, 6.824], [10.095, 8.07, 7.179], [2.203, 3.553, 6.416], [0.196, 9.522, 7.535], [6.27, 3.27, 6.256], [4.989, 9.603, 8.249], [6.608, 4.906, 12.107], [9.394, 0.018, 7.449], [9.066, 0.868, 9.891], [4.43, 4.04, 10.004], [2.123, 1.965, 6.111], [2.512, 7.063, 13.191], [7.332, 0.916, 11.905], [5.751, 4.485, 10.796], [6.756, 10.362, 6.533], [8.835, 9.25, 5.265], [1.784, 8.132, 14.129], [4.941, 10.212, 11.877], [10.26, 2.956, 8.906], [2.582, 0.539, 6.698], [6.294, 7.138, 6.756], [2.976, 9.404, 10.397], [7.734, 7.048, 6.075], [3.265, 5.863, 13.988], [8.324, 3.102, 10.715], [8.098, 2.49, 12.2], [3.674, 7.896, 12.433], [1.549, 6.277, 12.15], [1.704, 1.136, 10.641], [10.331, 5.324, 7.687], [7.057, 3.502, 12.86], [0.688, 5.142, 10.09], [8.858, 2.382, 9.376], [5.734, 5.666, 13.244], [3.7, 4.014, 6.008], [6.003, 8.737, 9.205], [4.791, -0.491, 16.195], [1.674, 6.397, 21.95], [5.172, -0.286, 23.478], [-0.076, 0.027, 21.652], [5.171, 2.521, 23.416], [9.963, 3.988, 17.387], [8.675, 1.147, 21.945], [5.2, 0.04, 18.073], [5.147, 9.143, 19.567], [1.672, -0.286, 23.473], [3.343, 2.622, 19.333], [6.927, 1.236, 17.874], [5.175, 7.774, 23.424], [5.175, 6.398, 21.954], [8.636, 9.04, 19.504], [1.624, 1.343, 19.722], [3.425, 9.062, 23.049], [1.693, 6.988, 19.796], [-0.074, 9.064, 23.048], [5.019, 7.404, 15.134], [3.423, 0.028, 21.658], [8.674, 4.962, 23.475], [5.169, 4.96, 23.478], [6.928, 7.806, 21.473], [1.6, 0.292, 17.723], [-0.076, 5.28, 21.656], [8.719, -0.05, 18.013], [3.948, 6.909, 17.618], [1.672, 4.96, 23.471], [3.423, 5.281, 21.655], [1.67, 2.521, 23.41], [6.923, 5.282, 21.662], [3.51, 1.429, 17.688], [3.417, 2.55, 21.46], [-0.079, 3.81, 23.04], [2.924, 9.302, 18.205], [-0.077, 7.801, 21.47], [4.352, 4.126, 18.728], [-0.114, 2.712, 19.212], [3.42, 3.811, 23.042], [5.172, 1.146, 21.949], [8.69, 1.35, 19.756], [1.728, 6.358, 16.257], [6.925, 9.064, 23.054], [5.173, 1.55, 19.776], [1.672, 1.146, 21.942], [6.885, 7.943, 19.345], [1.677, 7.772, 23.419], [8.672, 2.522, 23.414], [-0.081, 2.552, 21.457], [1.331, 4.584, 16.923], [5.325, 5.421, 17.628], [10.335, 7.793, 19.303], [10.066, 6.574, 17.819], [6.922, 2.555, 21.463], [6.924, 0.032, 21.664], [8.675, 7.773, 23.427], [8.759, 3.858, 19.66], [0.22, 9.382, 18.152], [6.922, 3.812, 23.047], [7.04, 2.593, 19.326], [3.555, 7.77, 19.361], [8.568, 6.547, 19.86], [8.678, -0.285, 23.475], [8.581, 5.281, 18.215], [1.659, 3.776, 18.808], [2.102, 3.178, 15.785], [5.275, 6.556, 19.81], [8.648, -0.49, 16.092], [3.432, 7.804, 21.468], [6.89, 4.076, 17.977], [8.675, 6.4, 21.955], [7.019, 6.658, 17.67], [2.057, -0.032, 15.821], [10.319, 1.368, 17.714], [0.634, 2.824, 14.236], [1.065, -0.205, 13.582], [6.876, 8.62, 15.665], [3.641, 1.42, 15.174], [6.818, 9.312, 13.464], [3.07, 8.263, 16.038], [5.552, 1.168, 14.021], [10.296, 6.93, 15.385], [8.234, 7.681, 12.716], [9.115, 0.799, 14.605], [5.01, 4.847, 15.742], [8.338, 7.31, 14.751], [6.855, 9.271, 17.788]]}, "notes_on_the_results": {"known_limit": "Where our DFT code holds a lanthanide's 4f shell in the core, it uses pslibrary's PAW files with an added f projector. That projector was set by agreement with VASP, so a repeat in VASP isn't wholly independent. "}, "run_times": ["melt and quench of 2 cells with the learned potential PET-MAD, 64 runs (160 atoms): 2,062 to 4,887 s each on 4 vCPUs (AMD EPYC, Intel Xeon).", "r²SCAN relaxation in our DFT code, 120 runs (160 atoms): 135 to 909 s each on 16 vCPUs (AMD EPYC, Intel Xeon).", "HSE06 single point in our DFT code, 3 runs (160 atoms): 547 to 818 s each on 16 vCPUs (AMD EPYC)."]}